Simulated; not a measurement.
{"formula": "NaInCl2F2", "space_group": "P2/c", "property": "refractive index and optical absorption", "method": {"name": "r²SCAN by independent particles, moved to HSE06's gap, without excitons, local fields, phonons or spin–orbit coupling", "program": "dft", "known_error": "In our tests on 54 crystals with direct gaps over 1.2 eV, it missed the refractive index measured below the gap by 3% on average, while Abbe numbers were about a quarter too high, and absorption near the edge was often only half the measured."}, "notes": ["The onsets rest on HSE06's gap, which is too narrow in such halides, and leave out excitons, which lower a real edge and so take back part of that error. In our tests on five, that gap lay from 1.5 eV under the measured edge of absorption to 0.3 above it.", "The remaining notes are on the crystal's structure and ground state.", "The gap of a halide in r²SCAN is typically 25 to 35% too narrow, by our tests."], "values": {"refractive_index_at_long_wavelengths": 1.65, "electronic_permittivity": 2.74, "refractive_index_at_589_nm": 1.68, "refractive_index_at_589_nm_by_polarisation": {"at 47° from a": 1.65, "along b": 1.66, "at 30° from c": 1.72}, "birefringence_at_long_wavelengths": 0.062, "birefringence_at_589_nm": 0.067, "abbe_number": 41, "onset_of_direct_absorption_at_1_per_μm_eV": 5.1, "onset_above_band_gap_eV": 0.13, "onset_of_direct_absorption_at_10_per_μm_eV": 6.08, "direct_absorption_at_589_nm_per_μm": 0, "efficiency_of_an_ideal_solar_cell_0.5_μm_thick_by_direct_absorption_percent": 0.0}, "structure": {"cell": {"a": 5.834, "b": 6.506, "c": 6.379, "beta": 106.89}, "sites": [["Na", "2e", 0, 0.0521, 0.25], ["In", "2f", 0.5, 0.6656, 0.25], ["Cl", "4g", 0.257, 0.3688, 0.0172], ["F", "4g", 0.25, 0.1251, 0.586]], "relaxed_in": "r²SCAN", "starting_structure": "a calculated one, made by putting other elements into a structure from the Materials Project or the Crystallography Open Database and relaxing it with the learned potential PET-OMat"}, "ground_state": {"method": "r²SCAN", "program": "dft", "energy_above_hull_meV_per_atom": 43, "magnetic_order": "none"}, "notes_on_the_results": {"notes": ["Every transition is moved up by 0.83 eV, which makes the least direct gap 4.97 eV, as in HSE06. That is also its band gap.", "The transition across r²SCAN's least direct gap, at Γ, is weak: its Kane energy 2|p|²/m is 0.87 eV, as a mean over polarisations. The first transition at that point whose mean Kane energy is 1 eV or more lies 0.82 eV higher.", "Some polarisation reaches 1 per μm at 4.99 eV, and at 5.74 eV all of them do, a spread of 0.75 eV. The first polarisation lies at 47° from a and the last along b, 90° apart.", "Up to 12 eV, the mean ε₂, smoothed by 0.1 eV, has peaks of 1.9 at 6.7 eV, 4.1 at 9.2 eV and 3.8 at 10.1 eV."]}, "run_times": {"this_property": ["HSE06 single point with band energies (12 atoms, 24 k-points, bands at 4 k-points): 30 s on 16 vCPUs (Intel Xeon).", "r²SCAN single point with independent-particle optics (12 atoms, 72 k-points, 36-point k-mesh for the optics, 96 bands, k·p interpolation between the k-points): 66 s on 4 vCPUs (Intel Xeon).", "r²SCAN single point with independent-particle optics (12 atoms, 72 k-points, 1 k-point for the optics, 25 empty bands): 18 s on 4 vCPUs (Intel Xeon).", "Together these used 14 vCPU-minutes."]}}